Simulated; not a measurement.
{"material": "amorphous As₁₅Se₅₁Te₃₄", "nominal_atomic_percent": {"As": 15.0, "Se": 51.0, "Te": 34.0}, "how_its_cells_were_made": "A learned potential (a NEP) cooled 6 melts of about 100 atoms (starting temperature 1200 K) at 0.7 K/ps, under 0.3 GPa, and another, PET-MAD, annealed them. VASP, in r²SCAN+rVV10 without spin, then relaxed each glass's atoms and volume at 0 K. The melts were cooled under a load, which was chosen to bring six trial glasses near their measured densities. So fast a quench leaves more disorder than a real glass has, and the composition may really crystallise or unmix.", "cell": "Number 6 of 6. One cell's values scatter about the glass's.", "atoms_in_the_cell": {"As": 16, "Se": 53, "Te": 35}, "structure": {"method": "A learned potential's quench, last relaxed in r²SCAN+rVV10 by our DFT code.", "cubic_cell_side_angstrom": 15.003, "positions_angstrom": {"As": [[5.7, 1.57, 6.93], [2.82, 9.01, 14.33], [6.24, 13.58, 13.37], [7.69, 5.96, 6.68], [4.91, 8.3, 6.27], [11.38, 6.0, 7.49], [4.95, 3.63, 13.89], [3.07, 9.75, 3.3], [12.49, 12.37, 14.92], [4.24, 4.78, 6.03], [14.58, 0.69, 4.08], [8.53, 7.45, 2.23], [0.0, 13.78, 9.38], [7.66, 13.52, 1.6], [7.79, 5.42, 10.14], [3.01, 0.16, 7.7]], "Se": [[7.93, 2.41, 6.4], [11.63, 12.9, 12.76], [13.42, 1.11, 13.91], [12.97, 10.94, 4.52], [10.63, 6.71, 1.11], [1.98, 8.09, 12.23], [3.36, 3.22, 0.63], [1.85, 6.7, 3.9], [2.52, 11.48, 1.73], [5.08, 3.64, 8.01], [5.02, 7.2, 8.47], [9.22, 14.29, 14.93], [12.79, 14.65, 9.3], [13.28, 7.81, 3.06], [7.09, 7.86, 5.34], [8.58, 0.59, 4.95], [1.89, 10.42, 5.36], [12.18, 1.1, 3.83], [11.11, 13.88, 1.26], [8.33, 10.04, 11.0], [7.33, 6.61, 12.18], [5.17, 12.01, 11.86], [14.82, 13.91, 5.7], [1.18, 0.88, 9.08], [6.5, 0.63, 1.72], [4.53, 1.92, 12.19], [11.82, 8.86, 12.16], [8.52, 1.74, 9.56], [13.29, 5.12, 6.2], [3.27, 12.92, 8.48], [0.35, 13.61, 11.78], [11.1, 8.83, 9.92], [8.26, 7.28, 8.65], [5.37, 10.3, 7.55], [14.87, 4.19, 11.78], [6.06, 12.22, 0.35], [10.02, 5.13, 11.0], [4.99, 14.81, 3.28], [5.23, 10.48, 3.91], [3.18, 6.97, 0.46], [6.26, 10.03, 12.31], [5.02, 7.18, 12.0], [9.06, 11.15, 4.83], [14.44, 14.36, 2.07], [11.64, 10.17, 0.41], [7.99, 2.42, 13.28], [2.24, 14.71, 5.46], [8.08, 8.46, 0.09], [2.12, 3.64, 6.24], [6.82, 5.83, 1.75], [4.96, 3.38, 4.19], [9.22, 1.11, 11.7], [9.86, 5.55, 5.66]], "Te": [[13.75, 2.77, 7.12], [13.12, 6.4, 12.15], [6.69, 13.94, 5.16], [11.62, 12.54, 8.25], [13.75, 11.56, 11.92], [3.81, 4.91, 11.93], [9.12, 10.76, 0.25], [0.71, 10.02, 0.59], [13.04, 2.48, 11.72], [7.64, 12.85, 8.23], [10.56, 2.83, 1.39], [3.87, 14.73, 13.27], [2.44, 7.05, 8.61], [13.28, 3.0, 0.68], [9.42, 4.24, 14.32], [1.26, 2.07, 14.51], [7.31, 4.19, 3.71], [14.09, 6.69, 9.48], [1.13, 4.28, 3.95], [4.1, 11.95, 6.07], [11.13, 3.87, 9.1], [9.17, 10.57, 7.33], [10.83, 9.44, 4.18], [13.4, 9.25, 8.82], [8.89, 12.46, 10.7], [1.69, 10.46, 11.29], [1.78, 9.69, 8.54], [1.69, 14.69, 0.95], [12.02, 13.08, 5.52], [1.02, 5.52, 0.19], [12.0, 5.35, 2.77], [14.95, 8.07, 4.97], [6.24, 0.43, 9.31], [14.1, 7.4, 14.69], [11.5, 1.49, 6.26]]}}, "density": {"method": "The volume that VASP's r²SCAN+rVV10 gave after the learned potential's quench.", "known_error": "It was about 4% under the measured density in 32 chalcogenide glasses and films.", "g_per_cm3": 4.84}, "thermal_conductivity": {"method": "Calculated by the harmonic theory of Allen and Feldman, in r²SCAN+rVV10 without spin, by our plane-wave PAW DFT code. That relaxed the cell's atoms again at its volume, to 0.003 eV/Å, and found its force constants by perturbation theory, at 300 eV and Γ. They were interpolated to 4×4×4 wavevectors, with the long-ranged forces of the Born charges. A mode's diffusivity sums its couplings to the others by the heat flux, and we gave that sum's delta function a Gaussian's standard deviation of 0.3 meV, which is four spacings of the lower half of the modes. The modes have Bose–Einstein statistics, and the structure is frozen at every temperature. Anharmonicity, the long free paths of sound waves, any electrons' heat and a film's interfaces are left out.", "known_error": "It usually reads low, and it failed its check on changes. For about 35 chalcogenide glasses and films at room temperature, it gave a median of about 0.75 of the measured value, and 0.6 to 1.15 for eight in ten. Most bulk selenides read about 0.7, as did Ge₂Sb₂Te₅, the best-measured film, while one laboratory's films and two Te-rich glasses mostly read high. It followed the changes among bulk Ge–Ga–Se glasses, but among like tellurides it did worse than assuming none. Other temperatures are unchecked, and many such glasses soften or crystallise below 600 K.", "at_300_k_w_per_m_k": 0.134, "along_x_y_and_z_at_300_k_w_per_m_k": [0.139, 0.134, 0.128], "by_temperature_w_per_m_k": {"100 K": 0.126, "150 K": 0.13, "200 K": 0.132, "250 K": 0.133, "300 K": 0.134, "400 K": 0.134, "500 K": 0.135, "600 K": 0.135}}, "dielectric_response": {"method": "Perturbation theory in r²SCAN+rVV10 by our DFT code, on one shifted k-point, with the ions' part from the harmonic modes at Γ. One soft mode can dominate that part in a cell.", "known_error": "These weren't checked against measurements, and defect levels in a quenched cell's gap can inflate them. In 99 chalcogenide cells the electronic constant was a median 6% above that of a method in VASP, and the static one 9%. In this cell, the program warned that the k-points may be too few for this response.", "electronic_dielectric_constant": 11.1, "static_dielectric_constant": 18.2, "mean_born_charges_e": {"As": 1.64, "Se": -0.93, "Te": 0.65}}, "run_times": ["r²SCAN+rVV10 relaxation, perturbation theory with a field and Allen–Feldman sums in our DFT code (104 atoms): 3,267 s on 16 vCPUs (AMD EPYC)."]}